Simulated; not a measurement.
{"material": "amorphous SiO₂/largely crystalline HfO₂ with an oxide layer of 50% Sr and 50% Ti", "family": "dipole layers between amorphous silica and largely crystalline hafnia", "design": {"dopant": "Sr", "codopant": "Ti", "share": 50}, "added_cations_1e14_per_cm2": {"Sr": 3.63, "Ti": 3.63}, "method": "Learned potentials made this structure. NEP89 quenched the two films, and PET-MAD relaxed them, and then, with every mass set to 25 u, melted the middle of the stack at 5000 K, held it at 3200 K for 4.5 ps, cooled it to 1400 K in 9 ps and then to 100 K, and relaxed it. r²SCAN at 500 eV (PAW, Γ point, dipole correction) then relaxed it for up to 12 steps, towards 0.12 eV/Å. Atoms tagged 0 stayed where the potentials put them, and those tagged 2 moved as one body. The undoped stacks' and crystalline oxides' values were calculated beforehand in the DFT code, with the same PAW files. A threshold shift is the vacuum step of a blank, which is the same stack with a layer of HfO₂, less this stack's.", "check_against_measurements": "This method missed its check: for six elements, differences between mean shifts were 0.32 V off, where 0.25 was allowed and predicting no change gives 0.44. That supports a large change's direction, and not its size. The other quantities are unchecked. Measured with Sr alone, in other stacks: the most negative of five caps of unknown dose (Kirsch et al., Applied Physics Letters, 2008), whose shifts were 0.25 to 0.6 V in size (Sivasubramani et al., VLSI Symposium 2007). Measured with Ti alone, in other stacks: about +0.25 V for 1 nm of its oxide (Maeng et al., Applied Physics Letters 96, 082905, 2010).", "limits": "There is no silicon channel, gate metal or fixed charge, and the layer was put at the interface by hand. The potentials have no explicit long-range electrostatics. PET-MAD's energies favour large dipoles more than r²SCAN's do, so it probably exaggerates differences between layers. The slab's free faces can set its gap. The melt's height is fixed by an assumed volume for each oxide, which the added thickness mostly repeats.", "note": "This is one small glass. Its step scatters from glass to glass by 0.6 to 1.2 V, depending on the layer, so only the mean of many is a prediction. A state's shares are as the DFT code divides it among the atoms, and another division would give other shares.", "zero_of_the_shifts": "The blank only adds HfO₂ to HfO₂, which should shift nothing, yet its vacuum step lies 0.26 ± 0.05 V from that of the stack with no layer, for an unknown cause. So the zero of these shifts is unsure by about that much, and those from the blank were mostly more negative than the measured ones.", "threshold_shift_of_all_cells_V": {"mean": -0.597, "standard_error": 0.075, "cells": 128, "mean_from_the_stack_with_no_layer": -0.332}, "r2SCAN": {"vacuum_step_hafnia_less_silica_eV": -0.526, "slab_gap_eV": 3.624, "highest_filled_state_shares": {"O": 0.94, "Si": 0.0, "Hf": 0.03, "Sr": 0.02, "Ti": 0.01}, "lowest_empty_state_shares": {"O": 0.25, "Si": 0.01, "Hf": 0.03, "Sr": 0.0, "Ti": 0.71}, "threshold_shift_V": -1.082, "largest_force_left_eV_per_angstrom": 0.12, "dopants": {"Sr": {"effective_coordination_number": 4.54, "oxygen_bond_angstrom": 2.522, "share_of_its_oxygens_on_Si": 0.43, "share_of_its_oxygens_on_Hf": 0.43}, "Ti": {"effective_coordination_number": 4.26, "oxygen_bond_angstrom": 1.875, "share_of_its_oxygens_on_Si": 0.18, "share_of_its_oxygens_on_Hf": 0.71}}, "Si_O_Si_bridges": 44, "oxygens_on_one_Si": 8, "O_O_bonds": 0}, "structure_from_the_learned_potentials": {"cell_angstrom": [10.5, 10.5, 29.0], "elements": "O O O Si O Si O Si O O O Si Si O Si O Si O O Si O O O Si Si O O O Si Si O Si O Si O Si O Si O Si O O Si O Si O O O O Si O O O O O O O O O O Si O Si O Si O O O O O Si O Hf Hf O Hf O O O O O O Hf O Hf Hf O Hf O Hf O O O O O Hf Hf Hf O O Hf O Hf O O O O Hf Hf O O O Hf O O O Hf O O Hf O O O Hf O O O O O O Hf O Hf O O O Hf O O Hf O O Hf O Sr Sr O O O Sr Ti O O Ti Ti O O Sr O Ti O O O O", "tags": "11101001101000111110100100000011100101010110010010110101001111001000111022211212212212111122111211121212112121212212112221222121211121221212122111111111111111111111", "positions_angstrom": [[2.643, 6.002, 10.102], [4.481, 0.576, 9.903], [6.07, 8.664, 9.94], [3.048, 6.274, 8.523], [6.667, 7.884, 12.48], [3.704, 4.766, 6.058], [3.866, 1.414, 7.568], [6.145, 9.065, 11.52], [2.492, 8.233, 11.927], [5.513, 8.206, 5.443], [1.401, 8.149, 15.99], [8.765, 9.824, 6.376], [5.03, 0.634, 8.385], [2.208, 0.648, 5.62], [3.232, 9.485, 12.651], [9.429, 8.722, 12.29], [5.661, 7.366, 9.07], [0.437, 6.919, 11.097], [8.305, 1.629, 9.98], [8.962, 6.721, 6.567], [5.343, 5.672, 13.603], [8.94, 5.704, 7.847], [10.147, 10.12, 5.532], [2.013, 6.7, 11.506], [7.987, 1.631, 8.363], [7.657, 6.452, 5.597], [0.04, 3.918, 9.004], [5.44, 9.821, 7.494], [5.764, 9.775, 5.887], [8.961, 4.293, 8.644], [7.046, 10.377, 11.531], [9.795, 8.032, 10.882], [0.253, 1.3, 9.253], [3.611, 1.467, 5.968], [2.461, 5.691, 5.455], [6.656, 6.501, 13.352], [8.666, 0.412, 7.566], [7.864, 1.263, 11.52], [1.766, 6.825, 7.702], [0.682, 10.232, 9.128], [6.324, 6.992, 7.641], [8.21, 4.545, 10.059], [2.972, 0.803, 10.46], [6.371, 1.542, 8.436], [6.106, 6.777, 6.035], [9.242, 0.881, 12.358], [8.414, 3.063, 7.714], [5.112, 5.533, 5.632], [2.098, 10.106, 9.873], [1.471, 6.856, 6.093], [8.505, 7.206, 10.33], [10.147, 9.191, 9.795], [4.819, 0.511, 5.292], [2.872, 0.546, 12.079], [8.879, 8.308, 6.972], [6.107, 6.131, 10.063], [3.632, 4.993, 7.679], [3.628, 3.132, 5.646], [1.844, 2.232, 18.09], [0.528, 3.103, 11.476], [9.453, 10.029, 13.257], [6.279, 4.615, 16.233], [1.202, 9.896, 6.038], [1.726, 8.403, 5.558], [7.592, 5.918, 10.685], [1.096, 9.805, 7.642], [4.09, 7.516, 8.722], [7.354, 10.024, 5.559], [7.217, 2.458, 12.354], [2.429, 2.315, 10.076], [0.739, 2.713, 9.952], [10.402, 6.494, 5.825], [4.147, 9.429, 23.274], [9.404, 9.424, 23.287], [5.294, 0.676, 23.708], [3.054, 9.567, 19.461], [9.414, 0.484, 19.601], [0.368, 2.424, 21.89], [7.197, 9.742, 17.749], [5.62, 5.928, 21.89], [5.29, 4.179, 23.704], [3.342, 7.7, 19.88], [4.143, 5.925, 23.274], [8.15, 2.424, 21.704], [5.779, 0.786, 18.196], [1.485, 0.676, 22.172], [4.365, 4.093, 19.822], [0.218, 7.546, 17.544], [9.826, 2.474, 18.055], [8.42, 5.999, 19.599], [0.371, 9.426, 21.891], [8.145, 5.928, 21.703], [9.517, 7.777, 19.282], [7.033, 4.2, 20.037], [1.774, 4.104, 19.929], [1.48, 7.675, 22.168], [5.795, 4.353, 18.242], [3.194, 2.455, 19.61], [5.44, 8.465, 15.578], [2.854, 0.681, 23.647], [0.455, 0.715, 18.374], [0.047, 7.67, 23.702], [3.144, 5.786, 19.467], [5.29, 7.676, 23.705], [7.062, 7.679, 20.12], [8.918, 7.816, 16.586], [8.108, 0.676, 23.665], [7.452, 8.838, 15.832], [4.144, 2.425, 23.276], [6.927, 0.608, 19.993], [2.893, 5.922, 21.685], [1.453, 6.147, 18.4], [1.481, 4.174, 22.169], [2.899, 9.437, 21.687], [6.952, 2.472, 18.109], [5.625, 9.429, 21.895], [8.402, 2.522, 19.542], [3.786, 3.147, 14.805], [2.85, 4.177, 23.643], [9.402, 2.422, 23.286], [0.365, 5.923, 21.886], [9.554, 4.307, 19.713], [8.105, 7.677, 23.66], [6.735, 4.177, 22.186], [0.047, 4.173, 23.704], [4.338, 0.768, 19.668], [2.897, 2.424, 21.686], [1.776, 0.715, 20.076], [2.851, 7.678, 23.637], [7.257, 5.819, 18.043], [8.107, 9.334, 19.575], [2.634, 0.722, 15.964], [9.399, 5.922, 23.285], [1.885, 4.079, 16.465], [8.104, 4.175, 23.66], [8.154, 9.434, 21.704], [0.562, 4.157, 18.134], [0.051, 0.673, 23.707], [9.75, 5.552, 17.324], [6.739, 0.677, 22.189], [5.639, 0.651, 15.974], [5.624, 2.426, 21.896], [6.734, 7.677, 22.186], [1.3, 9.216, 18.53], [3.789, 5.944, 15.415], [2.804, 3.461, 12.52], [0.443, 10.154, 13.86], [8.299, 9.896, 14.398], [7.465, 6.85, 14.756], [9.238, 3.802, 12.804], [1.309, 9.893, 15.436], [2.236, 5.695, 12.714], [0.027, 10.467, 16.571], [7.99, 5.512, 16.144], [2.992, 2.605, 16.33], [7.642, 5.618, 12.293], [4.208, 9.738, 17.699], [6.278, 2.851, 14.67], [4.303, 5.706, 17.856], [4.358, 9.904, 15.858], [8.576, 4.262, 15.081], [3.153, 9.466, 14.264], [4.393, 2.579, 17.666], [4.749, 9.42, 12.176]]}, "structure_after_r2SCAN": {"cell_angstrom": [10.5, 10.5, 29.0], "elements": "O O O Si O Si O Si O O O Si Si O Si O Si O O Si O O O Si Si O O O Si Si O Si O Si O Si O Si O Si O O Si O Si O O O O Si O O O O O O O O O O Si O Si O Si O O O O O Si O Hf Hf O Hf O O O O O O Hf O Hf Hf O Hf O Hf O O O O O Hf Hf Hf O O Hf O Hf O O O O Hf Hf O O O Hf O O O Hf O O Hf O O O Hf O O O O O O Hf O Hf O O O Hf O O Hf O O Hf O Sr Sr O O O Sr Ti O O Ti Ti O O Sr O Ti O O O O", "tags": "11101001101000111110100100000011100101010110010010110101001111001000111022211212212212111122111211121212112121212212112221222121211121221212122111111111111111111111", "positions_angstrom": [[2.665, 5.936, 10.094], [4.46, 0.552, 9.885], [6.081, 8.693, 9.876], [3.048, 6.274, 8.523], [6.664, 7.909, 12.364], [3.704, 4.766, 6.058], [3.866, 1.414, 7.568], [6.162, 9.122, 11.448], [2.579, 8.225, 11.732], [5.513, 8.206, 5.443], [1.486, 8.005, 15.73], [8.765, 9.824, 6.376], [5.03, 0.634, 8.385], [2.208, 0.648, 5.62], [3.247, 9.478, 12.514], [9.383, 8.644, 12.187], [5.655, 7.377, 9.056], [0.445, 6.974, 10.89], [8.345, 1.676, 9.946], [8.962, 6.721, 6.567], [5.073, 5.838, 13.344], [8.94, 5.704, 7.847], [10.147, 10.12, 5.532], [1.97, 6.737, 11.416], [7.987, 1.631, 8.363], [7.657, 6.452, 5.597], [0.04, 3.918, 9.004], [5.44, 9.821, 7.494], [5.764, 9.775, 5.887], [8.961, 4.293, 8.644], [7.077, 10.422, 11.439], [9.74, 8.028, 10.753], [0.256, 1.33, 9.225], [3.611, 1.467, 5.968], [2.461, 5.691, 5.455], [6.484, 6.518, 13.207], [8.666, 0.412, 7.566], [7.951, 1.276, 11.477], [1.766, 6.825, 7.702], [0.646, 10.258, 9.109], [6.324, 6.992, 7.641], [8.178, 4.533, 10.036], [2.947, 0.808, 10.42], [6.371, 1.542, 8.436], [6.106, 6.777, 6.035], [9.35, 0.815, 12.204], [8.414, 3.063, 7.714], [5.112, 5.533, 5.632], [2.052, 10.111, 9.861], [1.471, 6.856, 6.093], [8.462, 7.16, 10.251], [10.053, 9.236, 9.71], [4.819, 0.511, 5.292], [2.85, 0.535, 12.027], [8.879, 8.308, 6.972], [6.043, 6.118, 10.031], [3.632, 4.993, 7.679], [3.628, 3.132, 5.646], [1.845, 2.242, 17.764], [0.649, 3.155, 11.447], [9.485, 9.972, 13.112], [6.356, 4.55, 15.928], [1.202, 9.896, 6.038], [1.726, 8.403, 5.558], [7.528, 5.898, 10.639], [1.096, 9.805, 7.642], [4.09, 7.516, 8.722], [7.354, 10.024, 5.559], [7.367, 2.478, 12.334], [2.459, 2.318, 9.983], [0.777, 2.728, 9.93], [10.402, 6.494, 5.825], [4.186, 9.406, 22.923], [9.443, 9.401, 22.935], [5.332, 0.653, 23.357], [3.103, 9.54, 19.158], [9.459, 0.458, 19.268], [0.406, 2.401, 21.539], [7.213, 9.68, 17.46], [5.658, 5.905, 21.538], [5.329, 4.156, 23.352], [3.415, 7.669, 19.521], [4.182, 5.902, 22.923], [8.188, 2.401, 21.352], [5.813, 0.748, 17.897], [1.524, 0.653, 21.821], [4.397, 4.075, 19.486], [0.229, 7.533, 17.277], [9.838, 2.432, 17.698], [8.464, 5.939, 19.233], [0.409, 9.403, 21.54], [8.184, 5.904, 21.352], [9.558, 7.771, 18.989], [7.071, 4.164, 19.669], [1.807, 4.088, 19.584], [1.518, 7.652, 21.817], [5.8, 4.326, 17.899], [3.223, 2.436, 19.263], [5.42, 8.402, 15.331], [2.892, 0.658, 23.296], [0.494, 0.692, 18.056], [0.086, 7.647, 23.35], [3.179, 5.768, 19.112], [5.328, 7.653, 23.354], [7.103, 7.651, 19.775], [8.948, 7.746, 16.253], [8.147, 0.653, 23.314], [7.438, 8.782, 15.594], [4.183, 2.402, 22.925], [6.974, 0.6, 19.652], [2.931, 5.899, 21.334], [1.491, 6.11, 18.032], [1.52, 4.151, 21.818], [2.937, 9.414, 21.336], [6.971, 2.427, 17.74], [5.664, 9.406, 21.544], [8.423, 2.472, 19.194], [3.849, 3.015, 14.484], [2.889, 4.154, 23.292], [9.44, 2.398, 22.935], [0.404, 5.9, 21.535], [9.594, 4.221, 19.43], [8.143, 7.654, 23.309], [6.774, 4.154, 21.834], [0.085, 4.15, 23.353], [4.379, 0.761, 19.363], [2.936, 2.401, 21.334], [1.813, 0.703, 19.726], [2.889, 7.655, 23.286], [7.189, 5.858, 17.748], [8.156, 9.289, 19.261], [2.606, 0.662, 15.73], [9.438, 5.899, 22.934], [1.852, 4.052, 16.088], [8.142, 4.152, 23.308], [8.192, 9.411, 21.353], [0.575, 4.112, 17.843], [0.09, 0.65, 23.356], [9.684, 5.569, 17.224], [6.778, 0.654, 21.838], [5.714, 0.55, 15.688], [5.663, 2.403, 21.545], [6.773, 7.654, 21.835], [1.356, 9.18, 18.239], [3.425, 6.163, 15.167], [3.099, 3.746, 12.25], [0.495, 10.008, 13.658], [8.312, 9.91, 14.228], [7.35, 6.798, 14.574], [9.358, 3.956, 12.712], [1.342, 9.781, 15.237], [2.066, 5.786, 12.683], [-0.003, 10.267, 16.341], [7.995, 5.508, 15.926], [2.981, 2.582, 15.982], [7.495, 5.576, 12.231], [4.247, 9.708, 17.422], [6.431, 2.659, 14.596], [4.291, 5.649, 17.479], [4.386, 9.848, 15.597], [8.718, 4.262, 14.94], [3.143, 9.326, 14.108], [4.395, 2.54, 17.32], [4.793, 9.515, 12.138]]}, "run_times": ["melt and quench of 2 cells with the learned potential PET-MAD, 64 runs (164 atoms): 2,207 to 5,026 s each on 4 vCPUs (AMD EPYC, Intel Xeon).", "r²SCAN relaxation, 128 runs (164 atoms): 118 to 1,129 s each on 16 vCPUs (AMD EPYC, Intel Xeon).", "HSE06 single point, 4 runs (164 atoms): 443 to 894 s each on 16 vCPUs (AMD EPYC, Intel Xeon)."]}